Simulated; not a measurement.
{"formula": "TlInBrCl", "space_group": "R3m", "property": "Bader charges", "method": {"name": "r²SCAN+rVV10, with Bader's analysis of the density", "program": "our DFT code", "known_error": "In our tests on over 100 crystals, our DFT code's and VASP's mean charges of an element differed by 0.01 e in the median, and by about 0.3 e at most, in perchlorates, where our DFT code's match a calculation with all the electrons."}, "notes": ["A Bader charge is not an oxidation state: in a salt it's usually smaller, and in an alloy it also counts how the atoms share the space.", "Our own script averages the atoms' charges, and gives any maximum of the density on a bond between two like atoms of a non-metal or metalloid to those atoms.", "The values leave out spin–orbit coupling.", "The remaining notes are on the crystal's structure and ground state.", "Without spin–orbit coupling, the gap in r²SCAN+rVV10 of a halide of Tl or Pb is typically about 10% too narrow.", "With spin–orbit coupling a gap in r²SCAN+rVV10 is usually too narrow, so it needn't be nearer the real one than the gap without."], "values": {"mean_charges_e": {"Tl": 0.69, "In": 0.75, "Br": -0.69, "Cl": -0.75}, "mean_basin_volumes_Å3": {"Tl": 32.5, "In": 30.3, "Br": 37.4, "Cl": 32.7}}, "structure": {"cell": {"a": 4.361, "c": 24.214}, "sites": [["Tl", "3a", 0, 0, 0], ["In", "3a", 0, 0, 0.1603], ["Br", "3a", 0, 0, 0.5791], ["Cl", "3a", 0, 0, 0.7477]], "relaxed_in": "r²SCAN+rVV10", "starting_structure": "a calculated one from the Alexandria database"}, "ground_state": {"method": "r²SCAN+rVV10", "program": "our DFT code", "energy_above_hull_meV_per_atom": 83, "magnetic_order": "none"}, "run_times": {"this_property": ["Our DFT code, r²SCAN+rVV10 single point with Bader charges (4 atoms, 338 k-points): 23 s on 4 vCPUs (Intel Xeon)."]}}